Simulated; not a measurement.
{"film": "amorphous InGaZnO₄ (cooled at 3 K/ps)", "defect": "a proton", "series": "Protons in whole cells of amorphous In–Ga–Zn oxides, from film to film", "method": "Plane-wave PAW DFT in our DFT code, at the one k-point (¼, ¼, ¼) and at the film's own fixed lattice. r²SCAN found the structures, with the middle of a smooth cutoff at 330 eV in the searches and then at 540 eV. HSE06, DD-PBE0 and HISS are single points at those structures, at 510 eV. DD-PBE0 has 1/ε∞ = 0.275 of exact exchange, by the film's calculated ε∞, and HISS is a double range-separated hybrid. An even number of electrons was relaxed without spin, and then tested for a lower magnetic state in r²SCAN, but not in the hybrids. \"HSE06, relaxed\" has each structure converged again in HSE06. The search alone was at the k-point (½, ½, ½). A site is named by the metals about its O in the perfect film. The proton was relaxed from three starts on every O, and from more on the lower ones, with no anneal of the film. The hydride was relaxed in holes throughout the cell, and again about the lowest. A minimum or a hop wasn't kept if its atoms that move over 0.5 Å are 20 or more, and form a chain across the cell, and so join their own images. A glass can relax for good when it's disturbed. So at low or limiting minima the defect was undone and the film relaxed, and any gain of over 0.05 eV was added back there, and at each minimum that is nearer to that film than to the first. That test can miss a gain, so a low site may still owe some of its depth to one. It can also find a gain that a form hadn't taken, which puts that form too high. H⁻ was also searched at a few single sites of the same cell, at (¼, ¼, ¼) and with its hops. The lowest of those forms count too where, after tests for a chain and for a gain, they lie clearly under the others in r²SCAN or in a hybrid's single point. At −1, H was also searched throughout the cell as a hydroxyl beside two electrons that metals trap, mostly by drawing two metals together as the O between them made way. That search was at (¼, ¼, ¼), and passed over any form whose undoing left the glass itself lower. Each such form has its own correction for images. It had no hops, so how fast it arises is unknown. Hops between those minima were then tried in rounds, the likeliest to carry the flow first, by nudged elastic bands or from guessed saddles, and each saddle was converged and relaxed down both sides. It gets the lesser of their gains, and lies no lower than either. A converged elastic band also joins its own ends, at its top, and a low one that failed to was run longer, with twice the images. A band can step over a narrow saddle or a gain, or pass through a minimum or a hop that spans the cell, and so may join its ends too low. The search paired only minima whose O lie within 3.5 Å in the perfect film, and tried at most two hops between two O. But the film can shift two O together, so a last stage also allowed pairs whose O lie further apart, and any hop that was guessed to be low. It tried those that were likely to lower the way across, in up to six rounds. The long-range barrier is the top of the lowest way that was found from a site to its own periodic image, over the cell's lowest site, without the zero-point energy. The diffusivity D is that of one defect in equilibrium on the whole periodic network, as the mean of three axes. The search aims at the lowest way in any direction, so D is often that of one channel, which repeats from cell to cell. Rates are from harmonic transition-state theory with quantum modes and no thermal expansion, times Skodje and Truhlar's tunnelling factor for a parabolic barrier. A prefactor is one saddle's rate divided by exp(−barrier/kT), so it includes the zero-point energy, which the barrier leaves out. Every method's rate has r²SCAN's prefactor, in which any other mode within 15 cm⁻¹ of zero counts as 15. The modes are the whole cell's, at the search's settings. A site's share of the time includes its vibrations' free energy, and a rate from the lowest site counts only for that site's share. Only the sites and saddles that matter most were converged at 540 eV, and have their own hybrids and modes. The rest keep the search's energies, moved as those moved on average, though a hybrid can reorder them by a few tenths of an eV. A linear fit of ours, of the hybrids' energies to interatomic distances, then picked any further minima of charge +1 that a hybrid might put under the lowest, and up to three of those were converged too. One was passed over if it lay in another relaxed film, or if its own or a neighbour's undoing showed a gain in r²SCAN, or by that fit one of over half its depth in a hybrid. No value is the fit's. It also picked saddles to converge, where their assumed heights made a hybrid's way across seem too low or too high. A step's free energy is never taken as lower than that of either end. Where unconverged minima more than halved D in that way, the weightiest were converged too. A missed hop would make D too low, and a missed deeper site too high. A real film also has rarer and deeper sites than one cell, and other defects that trap, so fewer defects should move more slowly there. A formation energy has the Fermi level at the same method's conduction edge, with the atoms at rest, counts O from ½O₂ and H from ½H₂, and has Kumagai and Oba's correction for a charge's images, as the mean over the cell's converged structures at that charge. The level is the Fermi level at which the lowest forms that were found at the two charges tie, wherever they lie in the cell. It's counted from that edge, so one in the gap is negative. D at the edge is for the Fermi level at the conduction edge, if the proton freely becomes the cell's lowest hydride or, where that was searched, its lowest hydroxyl beside two trapped electrons, which are assumed not to move. It counts H's own three modes in each. A hydride can in fact hop, which may raise it by several decades where the (+1/−1) level is in the gap, while a lower form at −1 would lower it. In, Ga and Zn count as bonded to O within 2.65, 2.35 and 2.5 Å, and to H within 2.45, 2.2 and 2.25. A bond to O is broken or made if it passes that by 0.15 Å on both sides.", "film's_making": "The film is modelled by 8 cubic, periodic and stoichiometric cells of 168 atoms, with no surface and no hydrogen of their own. A learned potential cooled each from a melt, at 3 K/ps from 1,900 to 700 K, at no pressure. r²SCAN relaxed the cells to zero pressure, though a cube keeps a shear stress of about 1 GPa, and aged them: it put a vacancy (neutral, and +2) or a proton at each O, or a hydride beside each metal atom, relaxed, undid that and relaxed again, and kept any form that was over 0.04 eV lower with no O–O or metal–metal bond. A wider search can still find lower ones. A sputtered or ALD film isn't made so, and its structure may differ.", "known_errors": "In six cells of different compositions, r²SCAN's search went on with more starts at every O and about 70% more hops, but within its limits on which minima it pairs. That moved the barrier by at most 0.04 eV (3%), and D at 300 °C by at most 0.4 of a decade. An anneal by a learned potential, of 32 ps at up to 900 K, then led to a deeper site in two, by 0.12 and 0.18 eV (9 and 15% of the barrier, and about a decade in D), or in all six, by up to 0.5, if changes that span the cell count. In 14 cells the lowest site and the two weightiest saddles were converged again in a cell eight times as large, in r²SCAN at the lower cutoff and with no new search. The heights of 27 saddles moved by 0.12 eV (root mean square; 9% of the mean barrier), and by up to 0.3, while 1 didn't converge. None of those cells was of lowered density. Some of a site's depth in a hybrid may be a gain of the film's that r²SCAN lacks. The remaining tests were of single hops in such films. At the full cutoff and with opposite finite differences, 12 hops' r²SCAN prefactors moved by 0.08 of a decade (root mean square; 20%), but the harmonic approximation itself wasn't tested. At the same structures, 31 r²SCAN barriers differed in VASP by 0.05 eV (root mean square; 6%). Against the RPA at the same structures, 36 barriers of defects with H were on average 12% lower in r²SCAN, and 7 to 8% in HSE06 and DD-PBE0, while HISS's scattered by 12%. For 24 of bare vacancies, the root mean square difference was 5% in HSE06 and DD-PBE0, 10% in r²SCAN and 14% in HISS.", "lab_check": "For H⁺ in crystalline In₂O₃, HSE06's diffusivity at 450 °C was 6 times the measured one, within our bar of 30 times, but its activation energy was 44% (0.21 eV) too high, which misses our bar of 25%. In amorphous InGaZnO₄, HSE06's diffusivity (a geometric mean of eight cells) was off from four measured ones by a factor of 12 (from the logarithms' root mean square), within the bar of 30, being about 12 times too low at 100 °C and 19 times too high at 400. Its activation energy was 54% (0.44 eV) over the slope through those four, which misses the bar of 25%, and the other methods' were 46 to 68% over. The search was widened after the first comparison, in which HSE06 had a factor of 14 and 61%. The four are from one study, by way of a later paper's figure, of films rich in H whose ratio we took to be 1:1:1, and don't lie on one line: deuterium's slope up to 200 °C is 0.89 eV, and H's from 300 °C is 1.29. In crystalline ZnO, where we set no bar as measured slopes disagree, HSE06's diffusivity at 300 °C was about 85 times two measured ones, which traps may lower. Models of films' anneals and transistors' drift that were built on like calculations have missed their tests against measurements.", "cell": {"name": "cell 3", "atoms": "In24 Ga24 Zn24 O96", "side_Å": 12.85, "film's_density_g/cm³": 5.88, "defects_per_cm³": "5e+20"}, "search": "432 relaxations and 369 tried hops (9 of them in the last stage) gave 385 minima and 287 saddles that were kept. Of those, 7 sites and 16 tops were converged at 540 eV and kept, which in r²SCAN at 300 °C have 85% of the defect's time and 54% of the resistance. The main ones are given.", "lowest_sites": [{"site": "O 119 (InGaZn2)", "hydrogen": [{"nearest_O_Å": 1.022, "next_O_Å": 1.44, "between_those_O_Å": 2.45, "nearest_O's_metals": "Zn at 1.97 Å (4 O), Zn at 2.09 Å (4 O), In at 2.18 Å (6 O)", "Bader_charge_e": 0.64}], "film's_change": {"furthest_move": "Ga by 1.54 Å", "move_over_0.5_Å": "2 Ga, 2 O, 2 Zn and 3 In", "bonds_broken": "1 In–O, 5 Ga–O and 3 Zn–O", "bonds_made": "3 In–O, 2 Ga–O and 3 Zn–O"}, "over_the_lowest_eV": {"r²SCAN": 0.0, "HSE06": 0.01, "DD-PBE0": 0.02, "HISS": 0.04, "HSE06, relaxed": 0.03}, "share_of_the_defect's_time_in_r²SCAN": {"100 °C": "40%", "400 °C": "20%"}}, {"site": "O 93 (In2Zn2)", "hydrogen": [{"nearest_O_Å": 0.972, "next_O_Å": 2.23, "between_those_O_Å": 2.96, "nearest_O's_metals": "Zn at 2.06 Å (4 O), In at 2.19 Å (6 O), In at 2.42 Å (6 O)", "Bader_charge_e": 0.59}], "film's_change": {"furthest_move": "Zn by 1.16 Å", "move_over_0.5_Å": "1 Zn", "bonds_broken": "2 Zn–O", "bonds_made": "1 Zn–O"}, "over_the_lowest_eV": {"r²SCAN": 0.01, "HSE06": 0.0, "DD-PBE0": 0.0, "HISS": 0.0, "HSE06, relaxed": 0.0}, "share_of_the_defect's_time_in_r²SCAN": {"100 °C": "31%", "400 °C": "26%"}}], "lowest_way_across_in_r²SCAN": {"steps": 42, "sites": "O 164 (InGaZn), O 103 (GaZn3), O 159 (InGaZn2), O 117 (In3), O 124 (InGaZn2), O 144 (In2Zn), O 76 (InGaZn), O 152 (InGa2), O 93 (In2Zn2), O 90 (InZn3), O 94 (In2Zn2), O 101 (In2Ga), O 102 (Ga2Zn2), O 120 (In2Zn), O 82 (InGa2), O 98 (InGaZn), O 85 (Ga2Zn2), O 139 (InGa2Zn), O 164 (InGaZn)"}, "limiting_steps": [{"step": "the proton moves to another O", "top": "a saddle", "sites": ["InGaZn2", "InGaZn"], "H_moves_Å": 1.59, "film's_change": {"furthest_move": "O by 0.83 Å", "move_over_0.5_Å": "1 O", "bonds_made": "1 In–O"}, "hydrogen": [{"nearest_O_Å": 1.229, "next_O_Å": 1.26, "between_those_O_Å": 2.46, "nearest_O's_metals": "Zn at 2.00 Å (4 O), Ga at 2.05 Å (5 O), Zn at 2.08 Å (4 O)", "Bader_charge_e": 0.62}], "atoms_within_3.5_Å_of_the_moving_H_xyz": "H 0.00 0.00 0.00; O -0.97 0.69 0.28; O 0.74 -0.87 -0.54; Zn -1.23 0.63 -1.69; Ga 0.15 -2.54 -0.07; Zn -2.21 -0.84 0.95; O -0.96 -2.29 1.38; Ga -0.80 2.44 1.34; O 0.65 2.88 0.19; In 2.53 -0.80 -1.81; O 1.57 -0.95 2.71; O -0.95 -0.79 -3.06; Zn 2.93 -0.45 1.49; O -3.20 -0.76 -0.75; O 2.65 1.33 -1.68; O -0.07 1.88 -2.85", "imaginary_wavenumber_cm⁻¹": 1124, "over_the_lowest_site_eV": {"r²SCAN": 1.2, "HSE06": 1.28, "DD-PBE0": 1.32, "HISS": 1.54, "HSE06, relaxed": 1.3}, "prefactor_from_r²SCAN's_lowest_site_THz": {"100 °C": 940.0, "200 °C": 290.0, "300 °C": 150.0, "400 °C": 100.0}, "share_of_the_network's_resistance_in_r²SCAN": {"100 °C": "21%", "400 °C": "13%"}}, {"step": "the proton moves to another O", "top": "a saddle", "sites": ["InZn3", "InZn3"], "H_moves_Å": 2.96, "film's_change": {"furthest_move": "Zn by 1.34 Å", "move_over_0.5_Å": "2 Zn, 1 In and 1 O", "bonds_broken": "1 In–O, 1 Ga–O and 4 Zn–O", "bonds_made": "1 In–O and 3 Zn–O"}, "hydrogen": [{"nearest_O_Å": 1.155, "next_O_Å": 1.32, "between_those_O_Å": 2.4, "nearest_O's_metals": "Zn at 1.97 Å (5 O), Zn at 2.02 Å (4 O), In at 2.10 Å (5 O)", "Bader_charge_e": 0.6}], "atoms_within_3.5_Å_of_the_moving_H_xyz": "H 0.00 0.00 0.00; O 0.61 0.32 0.93; O -0.17 -0.75 -1.07; Zn 1.16 -1.48 0.22; In 0.57 2.30 0.23; Zn -2.00 -0.55 -1.45; O -1.17 2.31 -0.72; Zn 0.34 0.86 2.81; O 2.02 1.69 -1.42; Zn 0.94 -1.56 -2.58; O 2.56 -1.44 -1.20; O 0.56 -2.84 1.44; O -1.12 -0.77 3.19; Ga 3.29 0.38 -1.13", "imaginary_wavenumber_cm⁻¹": 864, "over_the_lowest_site_eV": {"r²SCAN": 1.22, "HSE06": 1.26, "DD-PBE0": 1.28, "HISS": 1.35, "HSE06, relaxed": 1.28}, "prefactor_from_r²SCAN's_lowest_site_THz": {"100 °C": 1200.0, "200 °C": 570.0, "300 °C": 360.0, "400 °C": 270.0}, "share_of_the_network's_resistance_in_r²SCAN": {"100 °C": "13%", "400 °C": "6%"}}, {"step": "the proton moves to another O", "top": "a saddle", "sites": ["InGa2", "Ga2Zn2"], "H_moves_Å": 2.1, "film's_change": {"furthest_move": "Ga by 0.81 Å", "move_over_0.5_Å": "2 Ga and 3 O", "bonds_broken": "2 Ga–O and 1 Zn–O", "bonds_made": "3 Ga–O and 3 Zn–O"}, "hydrogen": [{"nearest_O_Å": 1.208, "next_O_Å": 1.26, "between_those_O_Å": 2.44, "nearest_O's_metals": "Ga at 1.91 Å (5 O), Zn at 1.97 Å (4 O)", "Bader_charge_e": 0.62}], "atoms_within_3.5_Å_of_the_moving_H_xyz": "H 0.00 0.00 0.00; O -0.40 -0.10 -1.14; O 0.07 0.20 1.24; Ga -2.13 -0.11 -0.34; Ga 1.27 1.66 1.42; O 1.19 -2.29 -0.61; Zn 0.65 0.85 -2.50; O -1.95 -2.03 -0.05; O 2.66 0.94 0.28; Ga -0.60 -2.57 -1.17; O -2.55 1.79 -0.31; O 0.03 3.07 1.20; In -0.47 0.11 3.34; Ga 1.48 -2.88 1.12; O -3.20 -0.09 1.24", "imaginary_wavenumber_cm⁻¹": 1010, "over_the_lowest_site_eV": {"r²SCAN": 1.24, "HSE06": 1.26, "DD-PBE0": 1.29, "HISS": 1.44, "HSE06, relaxed": 1.26}, "prefactor_from_r²SCAN's_lowest_site_THz": {"100 °C": 1300.0, "200 °C": 490.0, "300 °C": 280.0, "400 °C": 200.0}, "share_of_the_network's_resistance_in_r²SCAN": {"100 °C": "10%", "400 °C": "3%"}}, {"step": "the proton moves to another O", "top": "a saddle", "sites": ["InGa2Zn", "InGaZn"], "H_moves_Å": 1.33, "film's_change": {"furthest_move": "Ga by 0.30 Å", "bonds_broken": "1 Ga–O"}, "hydrogen": [{"nearest_O_Å": 1.204, "next_O_Å": 1.22, "between_those_O_Å": 2.31, "nearest_O's_metals": "Ga at 2.02 Å (5 O), In at 2.08 Å (5 O), Zn at 2.22 Å (5 O)", "Bader_charge_e": 0.61}], "atoms_within_3.5_Å_of_the_moving_H_xyz": "H 0.00 0.00 0.00; O -0.76 0.47 -0.80; O 0.09 -0.40 1.15; Ga -1.85 -0.53 0.57; Zn 0.81 1.15 1.99; O -1.29 -2.18 -0.21; Zn 0.35 -2.18 -1.29; Zn 0.14 2.49 -1.01; O 1.34 2.44 0.65; O 1.57 -2.46 0.28; Ga 0.53 -2.06 2.02; O 1.84 -1.10 -2.27; In -1.51 0.60 -2.74; Zn 2.91 -1.30 -0.62; O -2.83 0.84 1.62; O 1.81 2.04 -2.03", "imaginary_wavenumber_cm⁻¹": 993, "over_the_lowest_site_eV": {"r²SCAN": 1.12, "HSE06": 1.12, "DD-PBE0": 1.14, "HISS": 1.22, "HSE06, relaxed": 1.14}, "prefactor_from_r²SCAN's_lowest_site_THz": {"100 °C": 190.0, "200 °C": 84.0, "300 °C": 52.0, "400 °C": 39.0}, "share_of_the_network's_resistance_in_r²SCAN": {"100 °C": "0%", "400 °C": "0%"}, "sets_the_barrier_in": ["r²SCAN"]}, {"step": "the proton moves to another O", "top": "a saddle", "sites": ["In2Zn", "Ga2Zn"], "H_moves_Å": 1.68, "film's_change": {"furthest_move": "O by 0.91 Å", "move_over_0.5_Å": "7 O, 2 In and 2 Zn", "bonds_broken": "1 In–O and 3 Zn–O", "bonds_made": "3 In–O, 1 Ga–O and 3 Zn–O"}, "hydrogen": [{"nearest_O_Å": 1.184, "next_O_Å": 1.32, "between_those_O_Å": 2.49, "nearest_O's_metals": "Zn at 2.02 Å (4 O), In at 2.14 Å (5 O), In at 2.20 Å (5 O)", "Bader_charge_e": 0.62}], "atoms_within_3.5_Å_of_the_moving_H_xyz": "H 0.00 0.00 0.00; O -0.88 -0.57 -0.54; O 0.83 0.75 0.69; Zn -1.79 1.20 -0.84; Ga 2.24 0.93 -0.51; In -1.45 -1.99 0.96; O 1.99 -0.15 -1.91; O -0.61 2.71 -0.76; Zn 0.65 0.56 2.78; Ga 0.71 2.78 0.82; O -0.06 -1.39 2.65; O 2.10 -2.26 0.10; In -1.28 -1.48 -2.50; O -0.48 2.54 2.32; Ga 2.21 -2.01 -1.78", "imaginary_wavenumber_cm⁻¹": 932, "over_the_lowest_site_eV": {"r²SCAN": 1.06, "HSE06": 1.17, "DD-PBE0": 1.19, "HISS": 1.31, "HSE06, relaxed": 1.19}, "prefactor_from_r²SCAN's_lowest_site_THz": {"100 °C": 500.0, "200 °C": 210.0, "300 °C": 130.0, "400 °C": 92.0}, "share_of_the_network's_resistance_in_r²SCAN": {"100 °C": "0%", "400 °C": "0%"}, "sets_the_barrier_in": ["HSE06", "DD-PBE0", "HSE06, relaxed"]}, {"step": "the film rearranges about the defect", "top": "a saddle", "sites": ["InZn3"], "H_moves_Å": 1.38, "film's_change": {"furthest_move": "Zn by 1.81 Å", "move_over_0.5_Å": "3 Zn, 5 O and 1 In", "bonds_broken": "2 In–O, 2 Ga–O and 3 Zn–O", "bonds_made": "1 In–O and 5 Zn–O"}, "hydrogen": [{"nearest_O_Å": 0.972, "next_O_Å": 2.31, "between_those_O_Å": 2.79, "nearest_O's_metals": "Zn at 1.95 Å (4 O), Zn at 2.03 Å (3 O), In at 2.16 Å (5 O)", "Bader_charge_e": 0.62}], "atoms_within_3.5_Å_of_the_moving_H_xyz": "H 0.00 0.00 0.00; O 0.87 -0.20 -0.37; O -0.54 -1.56 1.61; Zn 2.02 -0.17 1.20; Zn 0.75 -1.95 -1.40; In 1.28 1.02 -2.11; O 0.23 2.72 0.60; O -2.27 1.84 0.26; O -0.52 1.74 -2.46; Zn -1.14 2.74 -0.97; O 0.58 -1.03 -2.96; Ga -2.21 -1.02 2.09; O 1.44 0.25 3.03; In -1.25 2.42 2.02", "over_the_lowest_site_eV": {"r²SCAN": 1.16, "HSE06": 1.23, "DD-PBE0": 1.24, "HISS": 1.27, "HSE06, relaxed": 1.24}, "share_of_the_network's_resistance_in_r²SCAN": {"100 °C": "0%", "400 °C": "0%"}, "sets_the_barrier_in": ["HISS"]}], "long-range_barrier_eV": {"r²SCAN": 1.12, "HSE06": 1.17, "DD-PBE0": 1.19, "HISS": 1.26, "HSE06, relaxed": 1.19}, "its_range_across_methods": {"eV": 0.15, "percent_of_their_mean": 13}, "that_barrier_plus_the_lowest_site's_formation_energy_eV": {"r²SCAN": 0.09, "HSE06": 0.32, "DD-PBE0": 0.73, "HISS": 0.68, "HSE06, relaxed": 0.36}, "level_(+1/−1)_between_the_lowest_forms,_with_H⁻_alone_at_−1,_from_the_conduction_edge_eV": {"r²SCAN": 0.98, "HSE06": 0.78, "DD-PBE0": 0.38, "HISS": 0.37, "HSE06, relaxed": 0.76}, "that_level_with_the_lower_of_H⁻_and_a_hydroxyl_beside_two_trapped_electrons_eV": {"r²SCAN": 0.8, "HSE06": 0.55, "DD-PBE0": 0.15, "HISS": 0.19, "HSE06, relaxed": 0.54}, "methods_agree_on_that_one's_sign": true, "note_on_it": "In r²SCAN it rests on a shallow trap, whose electrons the band may take in a larger cell.", "diffusivity": {"100 °C": {"log10_of_D_in_cm²/s": {"r²SCAN": -15.8, "HSE06": -16.2, "DD-PBE0": -16.5, "HISS": -17.6, "HSE06, relaxed": -16.5}, "range_in_decades": 1.8, "log10_of_D_at_the_edge": "the same", "proton's_over_deuteron's_in_r²SCAN": 3.0}, "200 °C": {"log10_of_D_in_cm²/s": {"r²SCAN": -12.9, "HSE06": -13.2, "DD-PBE0": -13.4, "HISS": -14.3, "HSE06, relaxed": -13.4}, "range_in_decades": 1.4, "log10_of_D_at_the_edge": "the same", "proton's_over_deuteron's_in_r²SCAN": 2.2}, "300 °C": {"log10_of_D_in_cm²/s": {"r²SCAN": -11.0, "HSE06": -11.2, "DD-PBE0": -11.4, "HISS": -12.1, "HSE06, relaxed": -11.4}, "range_in_decades": 1.1, "log10_of_D_at_the_edge": "the same", "proton's_over_deuteron's_in_r²SCAN": 1.9}, "400 °C": {"log10_of_D_in_cm²/s": {"r²SCAN": -9.7, "HSE06": -9.9, "DD-PBE0": -10.0, "HISS": -10.6, "HSE06, relaxed": -10.0}, "range_in_decades": 0.9, "log10_of_D_at_the_edge": "the same", "proton's_over_deuteron's_in_r²SCAN": 1.7}}, "Arrhenius_fit_of_D": {"activation_energy_eV": {"r²SCAN": 1.0, "HSE06": 1.06, "DD-PBE0": 1.08, "HISS": 1.16, "HSE06, relaxed": 1.07}, "log10_of_D0_in_cm²/s": {"r²SCAN": -2.2, "HSE06": -2.0, "DD-PBE0": -1.9, "HISS": -1.9, "HSE06, relaxed": -2.0}}, "notes": ["In the search, the defect was undone at 75 minima of charge +1, and the film gained under 0.05 eV at each.", "Of the minima that the fit picked, 1 was passed over for a likely gain of the film's, which wasn't added back.", "At 1 of these sites and saddles the modes failed, or didn't suit a minimum or a saddle, so the others' stand in.", "At 1 of the converged sites and tops the run in relaxed HSE06 failed or moved away, so the HSE06 single point stands in, plus the others' mean change on relaxing."], "run_times": ["rough r²SCAN relaxations of a search, in our DFT code, 79 runs (168 atoms): 44 to 216 s each on 4 vCPUs (AMD EPYC, Intel Xeon).", "rough r²SCAN searches for saddles, from guesses or nudged elastic bands, with their descents, in our DFT code, 120 runs (169 atoms): 435 to 5,963 s each on 4 vCPUs (AMD EPYC, Intel Xeon).", "rough r²SCAN searches for saddles, from guesses or nudged elastic bands, with their descents, in our DFT code, 9 runs (169 atoms): 113 to 864 s each on 8 vCPUs (AMD EPYC, Intel Xeon).", "rough r²SCAN relaxations of a search, in our DFT code, 2 runs (168 atoms): 56 to 111 s each on 8 vCPUs (Intel Xeon).", "r²SCAN relaxation and single point, in our DFT code, 7 runs (169 atoms): 12 to 17 s each on one H200.", "single points in HSE06, DD-PBE0, HISS, with the search for lower states, in our DFT code, 18 runs (169 atoms): 37 to 58 s each on one H200.", "HSE06 relaxation and single point, in our DFT code, 7 runs (169 atoms): 21 to 29 s each on one H200.", "the whole cell's rough r²SCAN force constants, by finite differences, in our DFT code, 18 runs (169 atoms): 117 to 239 s each on one H200.", "r²SCAN saddle search and single point, in our DFT code, 11 runs (169 atoms): 13 to 22 s each on one H200.", "HSE06 saddle search and single point, in our DFT code, 10 runs (169 atoms): 29 to 39 s each on one H200.", "the molecule H₂ in each method, in our DFT code (2 atoms): 149 s on 8 vCPUs (AMD EPYC).", "r²SCAN saddle search and single point, in our DFT code, 5 runs (169 atoms): 192 to 378 s each on 8 vCPUs (AMD EPYC, Intel Xeon).", "single points in HSE06, DD-PBE0, HISS, with the search for lower states, in our DFT code, 5 runs (169 atoms): 45 to 67 s each on one H100.", "HSE06 saddle search and single point, in our DFT code, 5 runs (169 atoms): 30 to 40 s each on one H100.", "the whole cell's rough r²SCAN force constants, by finite differences, in our DFT code, 5 runs (169 atoms): 133 to 187 s each on one H100."]}